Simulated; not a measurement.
{"formula": "Ba2SrCaCu", "space_group": "P4/mmm", "property": "plasma frequency and Fermi velocity", "method": {"name": "r²SCAN", "program": "The DFT code and BoltzTraP2 26.3.1", "known_error": "In our tests on 28 metals, its plasma frequencies missed the measured ones by 13% in the median and were mostly too high, most of all in the magnets Fe and FeSn, at 1.7 and 2.6 times the measured."}, "notes": ["BoltzTraP2 interpolated the bands from 216 irreducible k-points. The sums over the Fermi surface are at 300 K, without spin–orbit coupling. The plasma frequency is Drude's, unscreened. All electrons are taken to have one mean free path λ, which isn't calculated. Correlations that make electrons heavier are left out."], "structure": {"cell": {"a": 6.368, "c": 5.961}, "sites": [["Ba", "2e", 0, 0.5, 0.5], ["Sr", "1a", 0, 0, 0], ["Ca", "1c", 0.5, 0.5, 0], ["Cu", "1d", 0.5, 0.5, 0.5]], "relaxed_in": "r²SCAN", "starting_structure": "a calculated one from the Alexandria database"}, "values": {"plasma_frequency_eV": 2.35, "rms_fermi_velocity_1e5_m_per_s": 3.62, "resistivity_times_mean_free_path_1e-16_ohm_m2": 35.4, "lowest_plasma_frequency_eV": 2.25, "highest_plasma_frequency_eV": 2.4, "resistivity_times_mean_free_path_along_best_axis_1e-16_ohm_m2": 34.5, "resistivity_times_mean_free_path_along_worst_axis_1e-16_ohm_m2": 37.2}, "ground_state": {"method": "r²SCAN", "program": "dft", "energy_above_hull_meV_per_atom": 88, "magnetic_order": "none"}, "notes_on_the_results": {"notes": ["The plasma frequency is 2.40 eV in the ab plane and 2.25 along c, with a root mean square of 2.35. On their own k-mesh, these sums have 0.78 states per eV and atom at the Fermi level.", "The resistivity times λ is 34.5 × 10⁻¹⁶ Ω m² in the ab plane and 37.2 along c, with a harmonic mean of 35.4."]}, "run_times": {"this_property": ["r²SCAN single point with band energies, 2 runs (5 atoms, 180 k-points): 14 s (bands at 42 k-points) and 32 s (bands at 100 k-points) on 4 vCPUs (Intel Xeon).", "r²SCAN single point with band energies, 3 runs (5 atoms, 180 k-points): from 8 s (bands at 216 k-points) to 10 s (bands at 320 k-points) on 16 vCPUs (Intel Xeon), summing to 27 s.", "BoltzTraP2, band interpolation and Boltzmann transport, 3 runs (5 atoms, 5 bands): from 3 s (42 irreducible k-points) to 3 s (216 irreducible k-points) on 4 vCPUs (AMD EPYC), summing to 9 s.", "Together these used 11 vCPU-minutes."]}}